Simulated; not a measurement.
{"series": "Capture at the (0/-1) level of Zn_Ga in zinc-blende GaAs, alone and with a neighbouring defect", "what_changes": "the neighbour", "about": "These values are gathered from the members' own records, and the series may have further members that aren't given here. A pair of members is compared in the methods that have both. The methods disagree on it if two put it in opposite orders, each by more than any stated margin, and it's otherwise too close to tell if one is within that margin. Signs are counted likewise. A percentage is null where the mean size is within the margin. Agreement between methods doesn't show that they're right.", "quantities": [{"quantity": "the level above the valence band, in eV", "methods_and_checks": ["DFT, in supercells of 120 to 224 sites, with the screened hybrid HSE06, r²SCAN with 1/ε∞ of exact exchange (DD-r²SCAN), the middle-range hybrid HISS and plain r²SCAN. Each has its own band edges and its own curves, along the line between the two charges' minima. A small v is a vacancy. HSE06's levels passed their lab check, missing 55 measured ones, mostly in Si, Ge and GaN, by 0.13 eV on average (10% of the gap), while HISS's and r²SCAN's failed it. HSE06's differences within a host missed by 0.14 eV, nearly their own mean size, its only three in oxides were about 0.4 eV too shallow, and no gate oxide or silicon nitride was checked."], "members": [{"member": "Zn_Ga–v_As", "note": "-1 is never the stable charge. Its own record has further notes.", "HSE06": 1.09, "DD-r²SCAN": 1.04, "HISS": 1.33, "r²SCAN": 0.81}, {"member": "Si_As–Zn_Ga", "HSE06": 0.2, "DD-r²SCAN": 0.2}, {"member": "Cu_Ga–Zn_Ga", "note": "Its own record has further notes.", "HSE06": 0.16, "r²SCAN": 0.16}, {"member": "Ga_As–Zn_Ga", "HSE06": 0.35, "DD-r²SCAN": 0.35}, {"member": "As_Ga–Zn_Ga", "HSE06": 1.08, "DD-r²SCAN": 1.06, "HISS": 1.3, "r²SCAN": 0.83}]}, {"quantity": "the mean of the two charges' relaxation energies, in eV", "methods_and_checks": ["DFT, in supercells of 120 to 224 sites, with the screened hybrid HSE06, r²SCAN with 1/ε∞ of exact exchange (DD-r²SCAN), the middle-range hybrid HISS and plain r²SCAN. Each has its own band edges and its own curves, along the line between the two charges' minima. A small v is a vacancy. These missed their lab check: 20 in HSE06, mostly in GaN, were too large by 0.17 eV on average (53% of their mean), as an offset and not a factor, though changes within a host were good to 28%."], "members": [{"member": "Zn_Ga–v_As", "note": "-1 is never the stable charge. Its own record has further notes."}, {"member": "Si_As–Zn_Ga"}, {"member": "Cu_Ga–Zn_Ga", "note": "Its own record has further notes. HISS's rests on an extended curve."}, {"member": "Ga_As–Zn_Ga", "note": "DD-r²SCAN's rests on an extended curve."}, {"member": "As_Ga–Zn_Ga"}]}, {"quantity": "the classical barrier to capturing an electron, in eV, where the level is in the gap and the curves give one under 2.5", "methods_and_checks": ["DFT, in supercells of 120 to 224 sites, with the screened hybrid HSE06, r²SCAN with 1/ε∞ of exact exchange (DD-r²SCAN), the middle-range hybrid HISS and plain r²SCAN. Each has its own band edges and its own curves, along the line between the two charges' minima. A small v is a vacancy. These missed their lab check: half of 16 in HSE06 were 0.12 to 2.3 eV where the measured activation energy is under 0.09, so a high one doesn't show that the real capture is slow."], "members": [{"member": "Zn_Ga–v_As", "note": "-1 is never the stable charge. Its own record has further notes.", "DD-r²SCAN": 0.02, "HISS": 0.01, "r²SCAN": 0.06}, {"member": "Si_As–Zn_Ga", "note": "HSE06's and DD-r²SCAN's rest on an extended curve."}, {"member": "Cu_Ga–Zn_Ga", "note": "Its own record has further notes. HSE06's is over 2.5."}, {"member": "Ga_As–Zn_Ga"}, {"member": "As_Ga–Zn_Ga", "DD-r²SCAN": 0.06, "r²SCAN": 0.0}]}, {"quantity": "the classical barrier to capturing a hole, in eV, where the level is in the gap and the curves give one under 2.5", "methods_and_checks": ["DFT, in supercells of 120 to 224 sites, with the screened hybrid HSE06, r²SCAN with 1/ε∞ of exact exchange (DD-r²SCAN), the middle-range hybrid HISS and plain r²SCAN. Each has its own band edges and its own curves, along the line between the two charges' minima. A small v is a vacancy. These missed their lab check: half of 16 in HSE06 were 0.12 to 2.3 eV where the measured activation energy is under 0.09, so a high one doesn't show that the real capture is slow."], "members": [{"member": "Zn_Ga–v_As", "note": "-1 is never the stable charge. Its own record has further notes. HSE06's is not found, as the level stops moving."}, {"member": "Si_As–Zn_Ga", "note": "HSE06's, DD-r²SCAN's, HISS's and r²SCAN's rest on an extended curve.", "HSE06": 0.08, "r²SCAN": 0.07}, {"member": "Cu_Ga–Zn_Ga", "note": "Its own record has further notes. HSE06's, DD-r²SCAN's, HISS's and r²SCAN's rest on an extended curve.", "HSE06": 0.09}, {"member": "Ga_As–Zn_Ga", "note": "HSE06's, DD-r²SCAN's, HISS's and r²SCAN's rest on an extended curve.", "r²SCAN": 0.08}, {"member": "As_Ga–Zn_Ga", "note": "DD-r²SCAN's and r²SCAN's rest on an extended curve."}]}]}